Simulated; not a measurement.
{"formula": "BaZrO3", "space_group": "Pm-3m", "property": "an insulator's gap by self-consistent GW, with excitons in the screening", "method": {"name": "QSGW with the vertex, starting from the crystal as relaxed in r²SCAN", "program": "VASP 6.6.1; our DFT code", "as_run": ["QSGW with the vertex, by VASP on top of our DFT code's G₀W₀, on the structure that r²SCAN relaxed in our DFT code, without spin–orbit coupling or phonons. Starting from HSE06, the levels and orbitals are iterated in both G and the screening, first plainly and then with the attraction between electrons and holes in the screening."], "by_quantity": ["band gap, least direct gap: QSGW with the vertex"], "in_general": "Quasiparticle self-consistent GW, with a vertex that adds the attraction between electrons and holes to its screening, and so removes most of plain QSGW's excess. A like method missed measured gaps by 0.3 eV on average over 101 crystals (Großmann and colleagues, 2025). Spin–orbit coupling and phonons, which both narrow gaps, are left out. Our DFT code calculates the first step and VASP the further cycles. Our own scripts extrapolate the first step in plane waves and k-points, add the cycles' change, corrected for their coarse mesh, and interpolate onto denser bands.", "caveats": ["The vertex's step is from 16 k-points, with 19 filled bands and 32 empty ones. The numerical error is about ±0.22 eV, its largest part from the vertex's bands and cycles."]}, "notes": ["QSGW with the vertex, by VASP on top of our DFT code's G₀W₀, on the structure that r²SCAN relaxed in our DFT code, without spin–orbit coupling or phonons. Starting from HSE06, the levels and orbitals are iterated in both G and the screening, first plainly and then with the attraction between electrons and holes in the screening.", "The attraction between electrons and holes makes the electrons screen more strongly, and that is what narrows the gap."], "structure": {"cell": {"a": 4.205}, "sites": [["Ba", "1a", 0, 0, 0], ["Zr", "1b", 0.5, 0.5, 0.5], ["O", "3c", 0, 0.5, 0.5]], "relaxed_in": "r²SCAN", "starting_structure": "a measured one from the Crystallography Open Database"}, "values": {"band_gap_by_QSGW_with_the_vertex_in_eV": 5.88, "least_direct_gap_by_QSGW_with_the_vertex_in_eV": 6.24}, "notes_on_the_results": {"notes": ["Band gap by QSGW with the vertex: 5.88 eV, indirect, from R to Γ. The least direct gap is 6.24 eV, at Γ.", "Between the two edge states HSE06 gives a gap of 4.69 eV, one step of GW from it gives 5.55, QSGW gives 6.41 and QSGW with the vertex gives 5.88."], "on_the_method": {"uncertainty_of_the_calculation": {"band gap": "0.22 eV"}}}, "run_times": {"this_calculation": ["Our DFT code, G₀W₀@HSE06 quasiparticle energies with their ground state, 2 runs (5 atoms, 189 bands, 100 eV screening cutoff): 34 s (32 k-points) and 2.6 min (128 k-points) on 4 vCPUs (Intel Xeon).", "Our DFT code, G₀W₀@r²SCAN quasiparticle energies with their ground state, 4 runs (5 atoms, 2×2×2 k-mesh): from 4 s (189 bands, 100 eV screening cutoff) to 6.0 min (1,371 bands, 400 eV screening cutoff) on 4 vCPUs (Intel Xeon), summing to 7.5 min.", "Our DFT code, r²SCAN single point with band energies (5 atoms, 128 k-points, bands at 10 k-points): 1 s on 4 vCPUs (Intel Xeon)."]}}